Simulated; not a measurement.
{"material": "monolayer WSe₂ on Pt(110)", "family": "contacts to monolayer semiconductors", "design": {"channel": "WSe2", "contact": "Pt", "face": "(110)"}, "system": "monolayer WSe₂ on Pt(110)", "channel": "WSe₂", "contact": "Pt", "contact_structure": "fcc", "contact_face": "(110)", "method": "One unstrained sheet on a slab of the contact, relaxed in r²SCAN+rVV10 by our DFT code, with 0.1 eV of Gaussian smearing, from a structure that the learned potential PET-MAD had chosen and relaxed. The Fermi level and the electrostatic potential are from r²SCAN+rVV10 single points in our DFT code. The work of separation is from r²SCAN+rVV10 single points on the whole and its two parts, in our DFT code. The free sheet's HSE06 band edges, from our DFT code, with corrections for spin–orbit coupling and the k-mesh from r²SCAN+rVV10 in VASP 6.6.1 (our patched build), are placed by the electrostatic potential at the sheet's innermost atoms. The values are the cells' weighted mean. The sheet can shift the work function even of this contact's underside, so that is taken from a single point on each bare slab, with the contact's atoms left in place, in r²SCAN+rVV10 in our DFT code. The change in the vacuum level is counted from that bare underside too, so it includes any change that the sheet makes by moving the contact's top atoms.", "check_against_measurements": {"summary": "Against published spectra of 18 monolayers on clean conductors (such as those of Bruix et al.), hole barriers were 0.20 eV off (root mean square, and 0.64 at worst), and the change from one channel to another 0.13 eV off, while three monolayer transistors' electron barriers (Xing et al. and Liu et al.) were 0.16 to 0.63 eV under the calculated ones. The change from one contact to another is much less sure: in those spectra it was 0.23 eV off, no better than predicting no change (0.20), and in devices, mostly of thicker flakes that were calculated as one sheet, it was 0.34 eV off against 0.42, a gain that rests on one laboratory's series, with only 5 of 14 large calculated changes measured at half their size or more. One more measured contact gave no result, as its relaxation didn't settle. A later comparison, with one spectrum each of MoSSe, WSSe, PtTe₂, phosphorene, arsenene and PbI₂ (such as that of Sakano et al.), was worse: their hole barriers were 0.38 eV off (0.73 for phosphorene), and a change of channel 0.41 eV, against 0.73 for predicting none. Beyond those, only the dichalcogenides of Mo and W, PtSe₂, InSe and GaSe were compared. The other properties, the metallic compounds and most of the other contacts weren't.", "properties": {"electron barrier": {"bar": "missed, with an error of 0.23 eV in a change of contact in spectra, against 0.20 for predicting no change, though it met the bar in devices and, over all the spectra, for a change of channel", "least_change_taken_as_resolved": "0.45 eV"}, "hole barrier": {"bar": "missed, with an error of 0.23 eV in a change of contact in spectra, against 0.20 for predicting no change, though it met the bar in devices and, over all the spectra, for a change of channel", "least_change_taken_as_resolved": "0.45 eV"}}, "failed": {"a barrier's change between two contacts, against spectra": "an error in a change of 0.23 eV, against a bar of 0.40 and 0.20 for predicting no change, though it beat that against devices"}}, "limits": "This is an ideal, clean and static contact to an undoped sheet, unlike a metal that is evaporated straight onto one. The free sheet's edges are moved rigidly, which leaves out the contact's screening of the gap and the mixing of their states. Barriers read from transistors can be far lower. Only pure Fe, Co and Ni have spin, and no charge density wave is looked for, though a contact's free top layer can relax into one. A thin slab's work function and the change in its vacuum level swing with its thickness, and the sheet can settle differently on each slab. Here the two slabs' changes are 0.20 eV apart (3.8% of the work function).", "caution": "Some of these results are doubtful; see the notes after them.", "definitions": "The electron barrier is the sheet's conduction edge less the Fermi level, and the hole barrier the Fermi level less its valence edge. The spacing is between the two facing planes of atoms. The work of separation parts the two without letting either relax.", "free_sheet": {"structure": "2H", "lattice_A": [3.299, 3.299], "ionisation_energy_eV": 5.229, "electron_affinity_eV": 3.48}, "values": {"electron_barrier_eV": 1.011, "hole_barrier_eV": 0.739, "work_function_of_slab_underside_eV": 5.366, "vacuum_level_change_on_adding_sheet_eV": -0.913, "rigid_work_of_separation_J_per_m2": 1.521, "spacing_between_outer_planes_A": 2.323}, "cells": [{"contact_thickness": "6 planes", "contact_strains": [0.0294, -0.0194], "area_A2": 65.97, "weight": 0.5, "values": {"electron_barrier_eV": 0.996, "hole_barrier_eV": 0.753, "work_function_of_slab_underside_eV": 5.447, "vacuum_level_change_on_adding_sheet_eV": -1.015, "rigid_work_of_separation_J_per_m2": 1.598, "spacing_between_outer_planes_A": 2.299}, "largest_force_eV_per_A": 0.025, "structure_from_learned_potential": {"cell_A": [[0.0, 5.714, 0.0], [-11.546, -2.857, 0.0], [0.0, 0.0, 26.536]], "symbols": ["W", "Se", "Se", "W", "Se", "Se", "W", "Se", "Se", "W", "Se", "Se", "W", "Se", "Se", "W", "Se", "Se", "W", "Se", "Se", "Pt", "Pt", "Pt", "Pt", "Pt", "Pt", "Pt", "Pt", "Pt", "Pt", "Pt", "Pt", "Pt", "Pt", "Pt", "Pt", "Pt", "Pt", "Pt", "Pt", "Pt", "Pt", "Pt", "Pt", "Pt", "Pt", "Pt", "Pt", "Pt", "Pt", "Pt", "Pt", "Pt", "Pt", "Pt", "Pt"], "positions_A": [[-17.362, 1.03, 17.835], [-17.361, 2.915, 19.536], [-17.366, 2.914, 16.165], [-14.053, 1.024, 17.818], [-14.058, 2.914, 19.51], [-14.123, 2.911, 16.144], [-15.722, 3.862, 17.858], [-15.701, 5.787, 19.505], [-15.707, 5.761, 16.202], [-10.744, 1.013, 17.824], [-10.776, 2.923, 19.49], [-10.798, 2.911, 16.167], [-12.435, 3.872, 17.821], [-12.404, 5.779, 19.489], [-12.376, 5.769, 16.162], [-7.46, 1.003, 17.86], [-7.475, 2.93, 19.506], [-7.469, 2.904, 16.206], [-9.125, 3.882, 17.821], [-9.12, 5.771, 19.515], [-9.058, 5.766, 16.143], [0.074, 0.009, 13.822], [-3.767, 0.005, 13.868], [-7.766, 0.004, 13.88], [-0.077, 2.866, 13.829], [-3.881, 2.864, 13.811], [-7.672, 2.864, 13.81], [-9.618, 1.418, 12.503], [-1.922, 4.3, 12.5], [-5.774, 4.325, 12.536], [-9.621, -1.409, 12.505], [-1.924, 1.423, 12.499], [-5.774, 1.4, 12.53], [-7.697, 0.0, 11.142], [-11.546, 0.0, 11.142], [-3.849, 2.857, 11.142], [-7.697, 2.857, 11.142], [-11.546, 2.857, 11.142], [-3.849, 0.0, 11.142], [-5.773, -1.428, 9.683], [-9.621, -1.428, 9.683], [-1.924, 1.428, 9.683], [-5.773, 1.428, 9.683], [-9.621, 1.428, 9.683], [-1.924, 4.285, 9.683], [-3.849, 2.857, 8.205], [-7.697, 2.857, 8.205], [0.0, 0.0, 8.205], [-3.849, 0.0, 8.205], [-7.697, 0.0, 8.205], [0.0, 2.857, 8.205], [-1.924, 1.428, 7.0], [-5.773, 1.428, 7.0], [-9.621, 1.428, 7.0], [-1.924, 4.285, 7.0], [-5.773, -1.428, 7.0], [-9.621, -1.428, 7.0]]}, "structure_after_dft": {"cell_A": [[0.0, 5.714, 0.0], [-11.546, -2.857, 0.0], [0.0, 0.0, 26.536]], "symbols": ["W", "Se", "Se", "W", "Se", "Se", "W", "Se", "Se", "W", "Se", "Se", "W", "Se", "Se", "W", "Se", "Se", "W", "Se", "Se", "Pt", "Pt", "Pt", "Pt", "Pt", "Pt", "Pt", "Pt", "Pt", "Pt", "Pt", "Pt", "Pt", "Pt", "Pt", "Pt", "Pt", "Pt", "Pt", "Pt", "Pt", "Pt", "Pt", "Pt", "Pt", "Pt", "Pt", "Pt", "Pt", "Pt", "Pt", "Pt", "Pt", "Pt", "Pt", "Pt"], "positions_A": [[-17.359, 1.06, 17.786], [-17.362, 2.928, 19.489], [-17.366, 2.926, 16.089], [-14.043, 1.046, 17.78], [-14.069, 2.929, 19.466], [-14.12, 2.922, 16.088], [-15.727, 3.86, 17.808], [-15.702, 5.8, 19.438], [-15.697, 5.775, 16.153], [-10.735, 1.021, 17.792], [-10.776, 2.939, 19.442], [-10.809, 2.92, 16.125], [-12.44, 3.882, 17.789], [-12.4, 5.794, 19.444], [-12.362, 5.778, 16.119], [-7.454, 1.001, 17.809], [-7.472, 2.943, 19.438], [-7.475, 2.918, 16.157], [-9.131, 3.907, 17.781], [-9.108, 5.785, 19.472], [-9.059, 5.78, 16.084], [0.057, -0.0, 13.8], [-3.81, 0.0, 13.863], [-7.728, 0.001, 13.873], [-0.059, 2.856, 13.807], [-3.879, 2.852, 13.782], [-7.675, 2.852, 13.781], [-9.611, 1.413, 12.515], [-1.926, 4.304, 12.515], [-5.774, 4.323, 12.533], [-9.618, -1.404, 12.518], [-1.935, 1.418, 12.513], [-5.776, 1.394, 12.527], [-7.697, 0.0, 11.113], [-11.546, 0.0, 11.113], [-3.849, 2.857, 11.113], [-7.697, 2.857, 11.113], [-11.546, 2.857, 11.113], [-3.849, 0.0, 11.113], [-5.773, -1.428, 9.744], [-9.621, -1.428, 9.744], [-1.924, 1.428, 9.744], [-5.773, 1.428, 9.744], [-9.621, 1.428, 9.744], [-1.924, 4.285, 9.744], [-3.849, 2.857, 8.257], [-7.697, 2.857, 8.257], [0.0, 0.0, 8.257], [-3.849, 0.0, 8.257], [-7.697, 0.0, 8.257], [0.0, 2.857, 8.257], [-1.924, 1.428, 7.078], [-5.773, 1.428, 7.078], [-9.621, 1.428, 7.078], [-1.924, 4.285, 7.078], [-5.773, -1.428, 7.078], [-9.621, -1.428, 7.078]]}}, {"contact_thickness": "7 planes", "contact_strains": [0.0294, -0.0194], "area_A2": 65.97, "weight": 0.5, "values": {"electron_barrier_eV": 1.025, "hole_barrier_eV": 0.724, "work_function_of_slab_underside_eV": 5.285, "vacuum_level_change_on_adding_sheet_eV": -0.811, "rigid_work_of_separation_J_per_m2": 1.445, "spacing_between_outer_planes_A": 2.348}, "largest_force_eV_per_A": 0.021, "structure_from_learned_potential": {"cell_A": [[0.0, 5.714, 0.0], [-11.546, -2.857, 0.0], [0.0, 0.0, 27.932]], "symbols": ["W", "Se", "Se", "W", "Se", "Se", "W", "Se", "Se", "W", "Se", "Se", "W", "Se", "Se", "W", "Se", "Se", "W", "Se", "Se", "Pt", "Pt", "Pt", "Pt", "Pt", "Pt", "Pt", "Pt", "Pt", "Pt", "Pt", "Pt", "Pt", "Pt", "Pt", "Pt", "Pt", "Pt", "Pt", "Pt", "Pt", "Pt", "Pt", "Pt", "Pt", "Pt", "Pt", "Pt", "Pt", "Pt", "Pt", "Pt", "Pt", "Pt", "Pt", "Pt", "Pt", "Pt", "Pt", "Pt", "Pt", "Pt"], "positions_A": [[-17.365, 1.027, 19.233], [-17.364, 2.913, 20.932], [-17.37, 2.913, 17.565], [-14.056, 1.022, 19.216], [-14.061, 2.913, 20.908], [-14.121, 2.91, 17.543], [-15.724, 3.861, 19.254], [-15.704, 5.785, 20.903], [-15.71, 5.76, 17.597], [-10.75, 1.012, 19.222], [-10.778, 2.922, 20.888], [-10.799, 2.91, 17.564], [-12.436, 3.87, 19.219], [-12.408, 5.777, 20.888], [-12.381, 5.767, 17.558], [-7.465, 1.002, 19.257], [-7.478, 2.928, 20.904], [-7.473, 2.903, 17.601], [-9.128, 3.88, 19.219], [-9.124, 5.769, 20.913], [-9.067, 5.766, 17.544], [0.061, 0.007, 15.205], [-3.785, 0.003, 15.245], [-7.746, 0.002, 15.255], [-0.061, 2.864, 15.213], [-3.874, 2.863, 15.193], [-7.676, 2.863, 15.192], [-9.617, 1.418, 13.929], [-1.921, 4.299, 13.925], [-5.772, 4.324, 13.956], [-9.62, -1.409, 13.93], [-1.924, 1.423, 13.925], [-5.772, 1.4, 13.951], [-7.697, 0.0, 12.512], [-11.546, 0.0, 12.512], [-3.849, 2.857, 12.512], [-7.697, 2.857, 12.512], [-11.546, 2.857, 12.512], [-3.849, 0.0, 12.512], [-5.773, -1.428, 11.094], [-9.621, -1.428, 11.094], [-1.924, 1.428, 11.094], [-5.773, 1.428, 11.094], [-9.621, 1.428, 11.094], [-1.924, 4.285, 11.094], [-3.849, 2.857, 9.702], [-7.697, 2.857, 9.702], [0.0, 0.0, 9.702], [-3.849, 0.0, 9.702], [-7.697, 0.0, 9.702], [0.0, 2.857, 9.702], [-1.924, 1.428, 8.193], [-5.773, 1.428, 8.193], [-9.621, 1.428, 8.193], [-1.924, 4.285, 8.193], [-5.773, -1.428, 8.193], [-9.621, -1.428, 8.193], [0.0, 0.0, 7.0], [-3.849, 0.0, 7.0], [-7.697, 0.0, 7.0], [0.0, 2.857, 7.0], [-3.849, 2.857, 7.0], [-7.697, 2.857, 7.0]]}, "structure_after_dft": {"cell_A": [[0.0, 5.714, 0.0], [-11.546, -2.857, 0.0], [0.0, 0.0, 27.932]], "symbols": ["W", "Se", "Se", "W", "Se", "Se", "W", "Se", "Se", "W", "Se", "Se", "W", "Se", "Se", "W", "Se", "Se", "W", "Se", "Se", "Pt", "Pt", "Pt", "Pt", "Pt", "Pt", "Pt", "Pt", "Pt", "Pt", "Pt", "Pt", "Pt", "Pt", "Pt", "Pt", "Pt", "Pt", "Pt", "Pt", "Pt", "Pt", "Pt", "Pt", "Pt", "Pt", "Pt", "Pt", "Pt", "Pt", "Pt", "Pt", "Pt", "Pt", "Pt", "Pt", "Pt", "Pt", "Pt", "Pt", "Pt", "Pt"], "positions_A": [[-17.363, 1.044, 19.19], [-17.365, 2.918, 20.888], [-17.369, 2.92, 17.502], [-14.047, 1.034, 19.186], [-14.072, 2.92, 20.871], [-14.118, 2.915, 17.5], [-15.728, 3.857, 19.213], [-15.707, 5.791, 20.847], [-15.7, 5.766, 17.552], [-10.74, 1.014, 19.198], [-10.78, 2.929, 20.85], [-10.81, 2.912, 17.529], [-12.444, 3.874, 19.195], [-12.404, 5.784, 20.851], [-12.368, 5.77, 17.524], [-7.459, 0.998, 19.214], [-7.475, 2.934, 20.846], [-7.479, 2.909, 17.555], [-9.135, 3.894, 19.187], [-9.112, 5.776, 20.875], [-9.07, 5.772, 17.497], [0.061, 0.005, 15.164], [-3.8, 0.003, 15.208], [-7.735, 0.002, 15.215], [-0.065, 2.861, 15.17], [-3.879, 2.859, 15.147], [-7.676, 2.859, 15.146], [-9.615, 1.415, 13.918], [-1.922, 4.303, 13.914], [-5.773, 4.323, 13.933], [-9.623, -1.406, 13.917], [-1.931, 1.42, 13.915], [-5.774, 1.396, 13.934], [-7.697, 0.0, 12.494], [-11.546, 0.0, 12.494], [-3.849, 2.857, 12.494], [-7.697, 2.857, 12.494], [-11.546, 2.857, 12.494], [-3.849, 0.0, 12.494], [-5.773, -1.428, 11.098], [-9.621, -1.428, 11.098], [-1.924, 1.428, 11.098], [-5.773, 1.428, 11.098], [-9.621, 1.428, 11.098], [-1.924, 4.285, 11.098], [-3.849, 2.857, 9.754], [-7.697, 2.857, 9.754], [0.0, 0.0, 9.754], [-3.849, 0.0, 9.754], [-7.697, 0.0, 9.754], [0.0, 2.857, 9.754], [-1.924, 1.428, 8.248], [-5.773, 1.428, 8.248], [-9.621, 1.428, 8.248], [-1.924, 4.285, 8.248], [-5.773, -1.428, 8.248], [-9.621, -1.428, 8.248], [0.0, 0.0, 7.076], [-3.849, 0.0, 7.076], [-7.697, 0.0, 7.076], [0.0, 2.857, 7.076], [-3.849, 2.857, 7.076], [-7.697, 2.857, 7.076]]}}], "notes_on_the_results": {"notes": ["the sheet is chemically bound, by over 1 J/m², so mixed states may lie in its gap, and the barriers only say where the free sheet's edges would lie"]}, "run_times": ["starting structure from the learned potential PET-MAD, 2 runs (57 to 63 atoms): 38 to 39 s each on 16 vCPUs (AMD EPYC, Intel Xeon).", "r²SCAN+rVV10 relaxation in our DFT code, 2 runs (57 to 63 atoms): 449 to 463 s each on 16 vCPUs (AMD EPYC).", "r²SCAN+rVV10 single point in our DFT code, 2 runs (57 to 63 atoms): 161 to 597 s each on 16 vCPUs (AMD EPYC, Intel Xeon).", "r²SCAN+rVV10 single points on the whole and its two parts in our DFT code, 2 runs (57 to 63 atoms): 157 to 190 s each on 16 vCPUs (AMD EPYC).", "single point in r²SCAN+rVV10, in our DFT code, 2 runs (36 to 42 atoms): 116 to 494 s each on 8 vCPUs (AMD EPYC, Intel Xeon)."]}